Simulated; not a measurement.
{"formula": "RbPaAs2O6", "space_group": "R-3", "property": "effective masses", "method": {"name": "r²SCAN without spin–orbit coupling or phonons, as the bare bands' conductivity masses, averaged over each edge's carriers at 300 K", "program": "The DFT code and BoltzTraP2 26.3.1"}, "notes": ["A carrier's mass is the harmonic mean over directions.", "The distance to the next band is the least at one k-point, among the states within 0.1 eV of the edge.", "Values are capped at 50 mₑ. A heavier mass is only rough, and the interpolation's noise can make it far too light.", "In reality an actinide's 5f bands are much changed by spin–orbit coupling and by correlation, which are left out, so the figures for any edge that is made of them are only a rough guide.", "Coordinates of k are in the reciprocal axes of the conventional cell.", "The remaining notes are on the crystal's structure and ground state.", "Few compounds of Pa have been made, so a missing competing phase is likelier than usual.", "Where empty 5f levels set the gap, that in r²SCAN can be far narrower than a hybrid functional's, and we haven't tested it against measurement.", "With spin–orbit coupling a gap in r²SCAN is usually too narrow, so it needn't be nearer the real one than the gap without."], "caution": "Some of these results are doubtful; see the notes after them.", "structure": {"cell": {"a": 5.551, "c": 20.297}, "sites": [["Rb", "3a", 0, 0, 0], ["Pa", "3b", 0, 0, 0.5], ["As", "6c", 0, 0, 0.2668], ["O", "18f", 0.0225, 0.4192, 0.8948]], "relaxed_in": "r²SCAN", "starting_structure": "a calculated one from the Alexandria database"}, "values": {"electron_mass_mₑ": "over 50", "electron_masses_by_direction_mₑ": {"in the ab plane": "over 50", "along c": "over 50"}, "electron_density_of_states_mass_mₑ": 45, "effective_density_of_conduction_states_at_300_K_per_cm3": 7.7e+21, "conduction_bottom_at": "zone-boundary point k = (0, 0, 1.5)", "distance_to_the_next_conduction_band_eV": 0.32, "hole_mass_mₑ": 3.1, "hole_masses_by_direction_mₑ": {"in the ab plane": 2.4, "along c": 7.4}, "hole_density_of_states_mass_mₑ": 9.2, "effective_density_of_valence_states_at_300_K_per_cm3": 7e+20, "valence_top_at": "zone-boundary point k = (0, 0.5, 1)", "distance_to_the_next_valence_band_eV": 0.14}, "ground_state": {"method": "r²SCAN", "program": "dft", "energy_above_hull_meV_per_atom": 7, "magnetic_order": "none"}, "notes_on_the_results": {"notes": ["The conduction band comes within 0.02 eV of its bottom at the zone-boundary point k = (0, 0.5, 1) too.", "Electrons, whose edge lies at the zone-boundary point k = (0, 0, 1.5): 2000 mₑ in the ab plane and 980 along c, with a harmonic mean of 1500. Their band comes within 0.02 eV of that edge at the zone-boundary point k = (0, 0.5, 1), where the gap counts as direct. Their density-of-states mass, with all bands and valleys, is 45.4 mₑ. At the edge's own wavevector, the next band lies 0.46 eV higher. Among the states within 0.1 eV of the edge, that vertical distance falls to about 0.32 eV."], "on_the_method": {"known_error": "We have no test on bands as narrow as its electrons' and holes', whose masses depend strongly on the functional, and whose real carriers often hop as small polarons."}}, "run_times": {"this_property": ["r²SCAN single point with band energies (10 atoms, 4×4×4 k-mesh, bands at 56 k-points): 11 s on 4 vCPUs (Intel Xeon).", "r²SCAN single point with band energies, 4 runs (10 atoms, 4×4×4 k-mesh): from 8 s (bands at 297 k-points) to 12 s (bands at 320 k-points) on 16 vCPUs (Intel Xeon), summing to 39 s.", "BoltzTraP2, band interpolation and Boltzmann transport (10 atoms, 6 bands, 579 irreducible k-points): 7 s on 4 vCPUs (AMD EPYC).", "Together these used 12 vCPU-minutes."]}}